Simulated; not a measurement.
{"formula": "Ag2ScSn3Se6", "space_group": "C2/m", "property": "electric field gradients and quadrupole couplings", "method": {"name": "r²SCAN", "program": "dft", "known_error": "In our tests on 74 crystals, 83 quadrupole couplings of various elements lay typically 10% from the measured ones, and within 25% four times in five, though small ones can be far off."}, "notes": ["The gradients are for atoms at rest. Vzz is the tensor's principal value of largest size. A coupling is the size of eQVzz/h, for the isotope's tabulated quadrupole moment Q (Stone, IAEA, INDC(NDS)-0833, 2021). A site's number counts its element's sites in the structure's order.", "Spin–orbit coupling is left out, which can move the gradients at and beside Sn. In our tests it moved some heavy elements' by next to nothing, and Bi's in Bi₂Se₃ by over half."], "caution": "Some of these results are doubtful; see the notes after them.", "structure": {"cell": {"a": 7.079, "b": 12.348, "c": 7.068, "beta": 109.41}, "sites": [["Ag", "4g", 0, 0.3268, 0], ["Sc", "2a", 0, 0, 0], ["Sn", "2d", 0, 0.5, 0.5], ["Sn", "4h", 0, 0.1611, 0.5], ["Se", "4i", 0.2395, 0, 0.7574], ["Se", "8j", 0.2393, 0.156, 0.2289]], "relaxed_in": "r²SCAN", "starting_structure": "a calculated one from the Alexandria database"}, "values": {"sites": {"Ag": {"Vzz_1e21_V_per_m2": -1.99, "asymmetry": 0.88}, "Sc": {"Vzz_1e21_V_per_m2": 1.85, "asymmetry": 0.1, "Vzz_axis": "towards a neighbouring Se", "isotope": "45Sc", "quadrupole_coupling_size_MHz": 9.86, "highest_NQR_line_MHz": 2.11}, "Sn1": {"Vzz_1e21_V_per_m2": 9.89, "asymmetry": 0.0}, "Sn2": {"Vzz_1e21_V_per_m2": 2.08, "asymmetry": 0.27}, "Se1": {"Vzz_1e21_V_per_m2": -6.52, "asymmetry": 0.71}, "Se2": {"Vzz_1e21_V_per_m2": -10.3, "asymmetry": 0.41}}}, "ground_state": {"method": "r²SCAN", "program": "dft", "energy_above_hull_meV_per_atom": 55, "magnetic_order": "none"}, "notes_on_the_results": {"notes": ["At Ag, Sn1, Sn2, Se1 and Se2, a coarser mesh of k-points may change the gradient by up to a quarter, or by 0.04 × 10²¹ V/m² where it is small.", "Where the asymmetry is near 1, Vzz's sign and axis say little."]}, "run_times": {"this_property": ["r²SCAN single point with electric field gradients, 2 runs (12 atoms): 23 s (9×9×9 k-mesh) and 24 s (288 k-points) on 16 vCPUs."]}}